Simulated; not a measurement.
{"title": "F₂ breaking the Ge–Ge chain bond of (*Ge)(*GeH)GeF₂, on Ge(110), with one H on each top Ge atom (after 1 HF)", "sort": "cleavage of a chain bond", "process": "chemical etching, by neutral molecules or atoms in a vacuum, with no ions, light or solvent", "equation": "(*Ge)(*GeH)GeF₂ + F₂(g) → (*Ge)GeF₃ + *GeHF", "notation": "A star marks an atom that is bound to the rest of the solid, a dot a dangling bond, and (g) one molecule or atom in the gas.", "surface": "Ge(110), with one H on each top Ge atom. On the reacting Ge atom, F took the place of H. The surface had already been through (*Ge)(*GeH)₂GeF + HF(g) → (*Ge)(*GeH)GeF₂ + *GeH₂. Each earlier step gave the lowest such product that a search found, whatever its barrier.", "molecules": ["F₂, fluorine"], "series": [{"series": "A molecule breaks one of a surface atom's bonds (the proton's relay: none; the surface: Ge(110), with one H on each top Ge atom; the site: 1; the bond: to *GeH (a chain bond); the atom's end groups: F₂; the atom's bonds to the solid: 2; the earlier steps: 1 × HF)", "what_changes": "the etchant", "here": "F₂"}, {"series": "A molecule breaks one of a surface atom's bonds (the etchant: F₂; the proton's relay: none; the surface: Ge(110), with one H on each top Ge atom; the site: 1; the atom's end groups: F₂; the atom's bonds to the solid: 2; the earlier steps: 1 × HF; the kind of bond: one to the solid)", "what_changes": "the bond", "here": "to *GeH (a chain bond)"}, {"series": "A molecule breaks one of a surface atom's bonds (the etchant: F₂; the proton's relay: none; the atom's end groups: F₂; the atom's bonds to the solid: 2; the earlier steps: 1 × HF; the kind of bond: one to the solid)", "what_changes": "the surface and its site, and where an atom has unlike bonds the one that breaks", "here": "Ge(110), with one H on each top Ge atom; site 1; (*Ge)(*GeH)GeF₂; bond to *GeH (a chain bond)"}, {"series": "A molecule breaks one of a surface atom's bonds (the etchant: F₂; the proton's relay: none; the surface: Ge(110), with one H on each top Ge atom; the site: 1; the atom's end groups at first: F; the kind of bond: one to the solid; the earlier steps' gas: HF)", "what_changes": "the number of earlier steps on that atom, and where an atom has unlike bonds the one that breaks", "here": "1, (*Ge)(*GeH)GeF₂, bond to *GeH (a chain bond)"}, {"series": "A molecule breaks one of a surface atom's bonds (the etchant: X₂; the proton's relay: none; the surface: Ge(110), with one H on each top Ge atom; the site: 1; the bond: to *GeH (a chain bond); the atom's end groups: X₂; the atom's bonds to the solid: 2; the earlier steps: 1 × HX)", "what_changes": "the halogen X", "here": "F"}], "method": {"slab": "The slab was cut from the bulk crystal, with 5 atomic layers and an H-capped back. The lowest layer and its H are held. For this record DFT relaxed all but the 24 held atoms of the slab's 86 (Ge₆₀H₂₄F₂), in a periodic cell of 12.00 by 11.31 Å at 90° (1.36 nm²) that is 25 Å high. The cell's sides and the held atoms' places were set beforehand, with our DFT code, another plane-wave PAW code.", "dft": "Plane-wave PAW DFT in VASP 6.6.1, with a cutoff of 500 eV, a 2×2 mesh of k-points shifted from Γ by 0.5 and 0.5 of a step, Gaussian smearing of 0.01 eV and a dipole correction. Each gas is one molecule in a box, at the same cutoff. The PAW datasets are VASP's F_GW_new, Ge_GW, Ge_d and H_GW, whose projectors are applied in real space on slabs. Of an element's two, the one with the d shell as valence is for its atoms in the bonds that the search named, those that leave, those bound to N, O or F before the step, and a gas's. Structures were converged on r²SCAN+rVV10's own forces, to 0.045 eV/Å unless a doubt says otherwise, by our optimiser, in which a learned potential only chooses the next point. Each energy is then a single point from a fresh start, with its total moment held at a whole number. Where a closed shell on a slab had orbitals that polarise easily, or a narrow gap, a start with opposed moments was tried too, and a triplet if that won, if the gap was narrow or, in r²SCAN+rVV10, if one atom had filled and empty levels close together. A molecule with a small gap was tried at other total moments. Other methods began from r²SCAN+rVV10's moments, and on a slab kept an open shell's total. The lowest state is given, and that search can miss a lower one. The values in HSE06-D3(BJ), rev-vdW-DF2 and RPBE are such single points on r²SCAN+rVV10's structures, and not those methods' own minima or saddles. RPBE has no dispersion term, so can put a state that dispersion binds, as it does a large adsorbed molecule, far too high. Short launches in RPBE start each run, seed its spins, and print the charges of r²SCAN+rVV10's orbitals, which they then hold still. Their energies and forces, of which VASP can warn, aren't used. HSE06's exact exchange is on VASP's coarser grid (PRECFOCK = Fast), which by an estimate puts about 1% of such cases off by 0.02 to 0.05 eV, or over 10% of a small value.", "search": "Paths were searched with the potential PET-MAD (PET-MAD-S 1.6, learned from r²SCAN without spin), with D3(BJ) added. From 1 choice of reacting atoms it relaxed 80 poses with the bonds half made, tried to climb from 16 of them to saddles, and drove the bonds from 26 other starts, and found 6 paths, repeats included. One of the lowest paths was then tried in DFT. A lower path, or another reaction altogether, may exist. Any barrier between the gas and the path's start wasn't searched for in DFT. Beside those counts, a second search from 40 new starts, with another learned potential, offered DFT no further path. Paths that begin after some other reaction were refused. That was so for 7 of the first search's tries, so another reaction may come first. The lowest product was also sought by a second search, from new starts.", "clusters": "A value “on a cluster” is the slab's in HSE06-D3(BJ), plus the named method's less HSE06-D3(BJ)'s on H10F4Ge5, which is cut from each structure around the reacting atoms, with H on its 8 cut bonds. A gas is its own cluster. Those runs are PySCF's, all-electron and scalar-relativistic (X2C), with density fitting and no counterpoise correction. The functionals are in x2c-TZVPPall with added diffuse functions, and the VV10 and rVV10 terms are evaluated on densities that were converged without them. Whatever the cluster leaves out, such as most of a molecule's binding by dispersion, stays the hybrid's. As a test of the cut, the change from r²SCAN+rVV10 to HSE06-D3(BJ) in the reaction energy differs by 0.01 eV between cluster and slab, or 0% of that value. In six steps of deposition, ωB97M-V's values on a cluster lay a mean 0.07 eV (6%) from its values on the whole slab in our DFT code, mostly binding more, and 0.19 eV (25%) for one adsorption.", "zero_point_terms": "They are harmonic, from the vibrations of 11 atoms at and around the reacting bonds, with all the others held. DFT's are from central differences of 0.03 Å, which soften the turning of an X–H, so that a free H₂'s or HF's reads up to about 200i cm⁻¹. "}, "known_errors": ["Where 17 saddles from the same search were set against experiments, mostly for small molecules on silicon and metals, r²SCAN+rVV10's energy from the gas was off by 0.38 eV on average (70% of their mean size), and too low in 16. Against seven measured activation energies of eliminations from silanes, halodisilanes and germanes in the gas, r²SCAN+rVV10 with zero-point terms was off by 0.18 eV on average (8%), and missed our mark on the changes between like reactions (0.28 eV off, or about 100% of their mean size). On those molecules ωB97M-V (7%) and CCSD(T) (5%) met our marks. The highest step of one atom's removal didn't predict the measured activation energies of eight whole etches of Si and SiO₂, and missed our mark. Three of those, all by halogens or their atoms, had a stage for which no path to a stable product was found, and the other five were off by 0.8 eV on average (about 80%). These checks, and any counts of repeated searches, are from calculations in our DFT code, another code. The quickest 26 of 28 steps that were searched afresh in both codes had the same sort of outcome, though in one a search found only a part of the path. Their r²SCAN+rVV10 barriers and other energies differed by a mean 0.018 eV (under 2%), and by at most 0.05 eV but for two reaction energies (0.13 and 0.28 eV), whose searches probably found different products. The other 2 weren't compared.", "In a random 44 steps with a whole barrier, a harder search from another seed moved that by a mean 0.04 eV (3%), and lowered no highest saddle by over 0.05 eV, but in two it found only a barrier 0.3 or 0.5 eV (5 or 48%) higher. Of eight with a partial or stray path, it lowered one by 1.05 eV (75% of those barriers' mean). Of 11 with no barrier, it gave a saddle in one. ", "Energies are electronic ones, extrapolated to no smearing, with no zero-point, thermal or entropy terms and no spin–orbit coupling. They hold for this slab and coverage, and the slab's size wasn't varied for this case.", "A surface that earlier steps prepared may not be in its lowest form. ", "An earlier step can leave the site far uphill, by up to 4 eV on diamond and SiC and about 1 eV on H-ended (110) faces of Si and Ge. The next step can relieve that strain, which may then be half or more of its reaction energy."], "doubts": ["In this step both of the molecule's halves form new bonds. A step in which one atom is taken and the rest escapes as a radical wasn't searched, and may be easier."], "reacting_bonds": {"mechanism_searched": "The reacting Ge atom gains F, and the Ge atom from which it parts gains F.", "site_and_mechanism": "directly", "bonds_to_form": ["Ge49–F87", "Ge57–F88"], "bonds_to_break": ["F87–F88", "Ge49–Ge57"]}, "outcome": "No barrier was found along this path. DFT followed it downhill to the reacted state. It starts 0.13 eV below the reactants apart, with the gas's nearest atom 2.9 Å from one of the surface's.", "values": [{"quantity": "barrier from the path's start to its end", "definition": "No saddle was found, in r²SCAN+rVV10. The other methods didn't test that.", "eV": {"r²SCAN+rVV10": 0.0}}, {"quantity": "reaction energy", "definition": "The energy of the path's end less that of the reactants apart. It's negative where the step releases energy. The product is the minimum in which this path ends, and may not be the lowest.", "eV": {"r²SCAN+rVV10": -5.92, "HSE06-D3(BJ)": -5.71, "rev-vdW-DF2": -5.54, "RPBE": -4.83, "ωB97M-V on a cluster": -5.99}, "agreement": "The slab's 3 methods with dispersion agree on the sign, and span 0.38 eV, or 6% of r²SCAN+rVV10's value. RPBE, without dispersion, has the same sign as r²SCAN+rVV10.", "zero_point_term_to_add_eV": {"r²SCAN+rVV10": 0.07}}, {"quantity": "reaction energy to the lowest product found", "definition": "The same equation's energy, to the lowest product of a separate search over sites and conformers, which a learned potential proposed and DFT relaxed. No path to that product was calculated. This case's series take this value. Its route or site: directly. In it Ge49 is bonded to F85, F87, F84, F88 and Ge45; Ge57 is bonded to H80, F88, Ge40 and Ge51; F87 is bonded to Ge49; F88 is bonded to Ge57 and Ge49.", "eV": {"r²SCAN+rVV10": -6.23, "HSE06-D3(BJ)": -5.96, "rev-vdW-DF2": -5.81, "RPBE": -5.06}, "agreement": "The slab's 3 methods with dispersion agree on the sign, and span 0.42 eV, or 7% of r²SCAN+rVV10's value. RPBE, without dispersion, has the same sign as r²SCAN+rVV10."}], "states": {"about": "All of these are r²SCAN+rVV10's, unless a key names another method. An atom's number is its place in the cell, and a bonded neighbour is any atom within about 1.3 times the sum of the covalent radii, which at a saddle can be a mere contact. Energies count from the surface before the step, with any arriving gas far away. Stiff vibrations are the harmonic ones above 1300 cm⁻¹, of the atoms around the reacting bonds alone. A slab's gap and edges are those of the whole thin slab at its k-points, surface states and underside included, so they aren't the material's own. Those points omit Γ, so they can overstate even the slab's gap, and serve only to compare states. Where a molecule has no bound empty level, its LUMO is a state of its box. The dipole is the whole cell's, and is positive where its positive end is on top. Bader's charges are left out where their basins were doubtful, and on a slab with covalent bonds between like atoms, where their signs can mislead. Hirshfeld's are on another scale, and are usually several times smaller. ", "in_order": [{"state": "the surface before the step", "is": "a minimum", "lengths_Å": {"Ge49–Ge57": 2.45}, "stiff_vibrations_per_cm": [2061, 2102], "bonded_neighbours_Å": {"Ge49": "F85 1.76, F84 1.77, Ge45 2.45, Ge57 2.45", "Ge57": "H80 1.54, Ge51 2.45, Ge40 2.45, Ge49 2.45"}, "hirshfeld_charges_e": {"Ge49": 0.33, "Ge57": 0.07}, "gap_eV": {"r²SCAN+rVV10": 2.04, "HSE06-D3(BJ)": 2.4}, "band_edges_from_the_vacuum_eV": {"r²SCAN+rVV10": {"highest_filled": -5.24, "lowest_empty": -3.19}, "HSE06-D3(BJ)": {"highest_filled": -5.41, "lowest_empty": -3.01}}, "dipole_e_Å": -0.22}, {"state": "the arriving gas", "is": "a molecule of F₂", "lengths_Å": {"F87–F88": 1.4}, "bonded_neighbours_Å": {"F87": "F88 1.40", "F88": "F87 1.40"}, "hirshfeld_charges_e": {"F87": 0.0, "F88": 0.0}, "homo_lumo_gap_eV": {"r²SCAN+rVV10": 4.66, "HSE06-D3(BJ)": 7.13}}, {"state": "the path's start", "is": "no minimum, but the point from which DFT's free relaxation began, as the potential's search placed it", "energy_eV": -0.13, "lengths_Å": {"Ge49–F87": 3.34, "Ge57–F88": 3.89, "F87–F88": 1.43, "Ge49–Ge57": 2.45}}, {"state": "the path's end", "is": "a minimum", "energy_eV": -5.92, "lengths_Å": {"Ge49–F87": 1.76, "Ge57–F88": 1.76, "F87–F88": 2.56, "Ge49–Ge57": 3.67}, "stiff_vibrations_per_cm": [2079, 2106], "bonded_neighbours_Å": {"Ge49": "F85 1.73, F84 1.74, F87 1.76, Ge45 2.39", "Ge57": "H80 1.54, F88 1.76, Ge51 2.43, Ge40 2.46", "F87": "Ge49 1.76", "F88": "Ge57 1.76"}, "hirshfeld_charges_e": {"Ge49": 0.48, "Ge57": 0.23, "F87": -0.18, "F88": -0.24}, "gap_eV": {"r²SCAN+rVV10": 2.07, "HSE06-D3(BJ)": 2.42}, "dipole_e_Å": -0.38}]}, "structures": {"about": "Positions in Å of the reacting groups and the atoms that hold them, with the vacuum along +z. The minima and saddles are r²SCAN+rVV10's. The slab is periodic in its plane, so two bonded atoms may be printed a cell apart.", "the path's start": "Ge40 7.98 4.24 13.24; Ge45 6.02 -0.09 13.21; Ge49 6.47 1.04 15.33; Ge51 10.06 1.47 15.25; Ge57 8.07 2.90 15.28; H80 8.00 3.79 16.53; F84 7.56 -0.10 16.14; F85 5.16 0.77 16.48; F87 6.85 1.85 18.55; F88 8.10 2.25 19.11", "the path's end": "Ge40 8.03 4.31 13.31; Ge45 5.99 -0.34 12.95; Ge49 6.03 0.70 15.10; Ge51 10.00 1.40 15.25; Ge57 8.56 3.34 15.50; H80 9.47 4.37 16.20; F84 7.41 0.50 16.13; F85 4.79 0.59 16.30; F87 6.08 2.39 14.59; F88 7.27 3.26 16.68"}, "run_times": ["search for the lowest product with the learned potential PET-MAD and D3(BJ), 2 runs (86 to 88 atoms): 179 to 247 s each on 16 vCPUs (AMD EPYC, Intel Xeon).", "relaxations with the learned potential PET-MAD and D3(BJ) (86 atoms): 174 s on 8 vCPUs (AMD EPYC).", "search for the step's paths with the learned potential PET-MAD and D3(BJ) (88 atoms): 3,578 s on 16 vCPUs (Intel Xeon).", "starts for a second search with the learned potential PET-MAD and D3(BJ) (88 atoms): 231 s on 8 vCPUs (AMD EPYC).", "searches for saddles and their ends with a learned potential, and not DFT (88 atoms): 152 s on one shared H100.", "first guesses at the step's saddles with the learned potential PET-MAD and D3(BJ) (88 atoms): 392 s on 16 vCPUs (AMD EPYC).", "relaxations with a learned potential, and not DFT (88 atoms): 46 s on one shared H100.", "checks of the proposed structures with the learned potential PET-MAD and D3(BJ) (88 atoms): 26 s on 8 vCPUs (AMD EPYC).", "single points of a molecule or a capped cluster in HSE06-D3(BJ), ωB97M-V, r²SCAN+rVV10, in a triple-zeta basis, in PySCF, 2 runs (17 to 19 atoms): 153 to 183 s each on 16 vCPUs (Intel Xeon).", "single points of a molecule or a capped cluster in HSE06-D3(BJ), ωB97M-V, r²SCAN+rVV10, in a triple-zeta basis, in PySCF (2 atoms): 13 s on 8 vCPUs (AMD EPYC)."]}